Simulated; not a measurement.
{"formula": "Sr2CoMoO6", "space_group": "P-1", "property": "band gap", "method": {"name": "HSE06, without phonons or spin–orbit coupling", "program": "dft", "known_error": "In our tests on 44 magnetic insulators of 3d metals, HSE06 missed the measured gap, mostly an edge of absorption, by 0.7 eV on average, and was usually too wide."}, "notes": ["Whether the gap is direct is judged in the zone of the magnetic cell, which is twice as large as the crystal's primitive cell and folds its bands.", "The remaining notes are on the crystal's structure and ground state.", "r²SCAN+U can choose the wrong magnetic order, or give one to a crystal that really has none.", "With a U, an order of the d orbitals can distort a crystal far more than it really does."], "caution": "The crystal's structure or ground state is in some doubt; see the notes after the results.", "values": {"band_gap_eV": 2.47, "gap_type": "indirect", "least_direct_gap_eV": 2.59, "sizes_of_the_largest_moments_within_atomic_spheres_μB": {"Co": 2.63}}, "structure": {"cell": {"a": 5.573, "b": 5.582, "c": 5.591, "alpha": 119.51, "beta": 119.88, "gamma": 90.26}, "sites": [["Sr", "2i", 0.2522, 0.747, 0.4996], ["Co", "1a", 0, 0, 0], ["Mo", "1e", 0.5, 0.5, 0], ["O", "2i", 0.2219, 0.7017, 0.9925], ["O", "2i", 0.2752, 0.2067, 0.9616], ["O", "2i", 0.2832, 0.2809, 0.5206]], "relaxed_in": "r²SCAN+U (U = 2.3 eV on Co and 2.7 eV on Mo)", "starting_structure": "a calculated one from the Materials Project"}, "ground_state": {"method": "r²SCAN+U", "program": "dft", "energy_above_hull_meV_per_atom": 0, "band_gap_eV": 1.88, "magnetic_order": "antiferromagnetic"}, "notes_on_the_results": {"notes": ["The remaining notes are on the crystal's structure and ground state.", "The crystal's relaxation began in space group I4/m with 10 atoms in the primitive cell, and didn't keep that symmetry."]}, "run_times": {"this_property": ["HSE06 single point (20 atoms, 32 k-points, spin-polarised): 67 s on 16 vCPUs (AMD EPYC)."]}}